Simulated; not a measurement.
{"fragment": "iPr-dad", "formula": "C8H16N2", "abbreviations": {"iPr-dad": "1,4-diisopropyl-1,4-diazabutadiene, C8H16N2"}, "face": "Ni(111)", "about": "Part of a network of reactions for the thermal atomic layer deposition of Ni on itself. The slab was cut from the crystal at rev-vdW-DF2's lattice (a = 3.497 Å), and is 6.1 Å thick, with its lowest 50% of atoms held. It's a magnet in rev-vdW-DF2, with up to 0.7 μB on an atom, and the learned potentials that proposed its structures take no spin. In rev-vdW-DF2's tests of this slab with Cl, CO and an adatom, a finer k-mesh than the energies' moved an energy of adsorption by up to 0.01 eV (0.8%), a wider cell (where the site was the same) by 0.007 eV (0.4%), and more held layers by 0.01 eV (0.6%), where the percentages are of those energies' mean size. r²SCAN+rVV10 makes the clean slab a stronger magnet than rev-vdW-DF2 does (0.81 μB an atom against 0.65), and can stand apart on it: counted from CH₄ and H₂, it puts a C atom 0.48 eV higher, against at most 0.13 on the pure metals without spin.", "method": "Plane-wave PAW DFT. rev-vdW-DF2 made the structures and vibrations, from starts that learned potentials proposed, and r²SCAN+rVV10, optB88-vdW and RPBE are single points on those structures. optB88-vdW is close kin to rev-vdW-DF2, so their agreement shows little, and RPBE has no dispersion, so it binds large fragments too weakly. A star marks what is adsorbed. Each fragment is alone in its cell on a clean face, where a film that grows is crowded and rough. Energies are electronic, with no zero-point energy unless they say so. The slab is Ni100, with its lowest 50 atoms held, in a cell of 1.32 nm² by 25 Å, with a dipole correction. Its k-mesh is 2×2 shifted for structures and 2×2 shifted for energies, which are extrapolated from a Gaussian smearing of 0.2 eV. Each energy had a search for lower electronic states. rev-vdW-DF2's also tested for a magnet, and the other methods have spin only where it found one. Free molecules and solids were relaxed in rev-vdW-DF2 too, in cells and meshes of their own, and each method has one cutoff for them and the slab. Atoms count as bonded within 1.22 times the sum of their covalent radii plus 0.1 Å, and hollows of different stacking aren't told apart. Wavenumbers are with the slab held still, so by the reduced mass the stretch of a bond to one of its atoms is too low, by up to about half where that atom is much the lighter.", "search": "The learned potential PET-MAD relaxed 112 starts, which were made by docking it at random sites. It then tried 96 changes to the lowest. Another learned potential relaxed 144 more starts. DFT relaxed 4 of the proposed structures.", "known_errors": ["Against 9 binding energies of H, O and small molecules on Ru, Rh and Ir, derived from measurements, the mean absolute error was 0.33 eV (29% of the mean size) in rev-vdW-DF2, 0.49 (43%) in r²SCAN+rVV10, 0.33 (29%) in optB88-vdW and 0.29 (25%) in RPBE. In rev-vdW-DF2, all of them were too strong. RPBE's error is mostly that of NH₃ and two alkanes, which it binds too weakly or not at all. In rev-vdW-DF2, 7 differences between them of over 0.2 eV (0.61 on average) were 25% off, and 100% had the right sign. So rev-vdW-DF2 missed our pass mark (0.2 eV and 25%, with differences under 50% off and 85% right in sign). Trends between faces are barely tested. No measured case had a halogen, a precursor or a large ligand, or was on Mo or a compound.", "A random 75 early fragments were searched again, about three times as hard and from another seed. In rev-vdW-DF2 that found a state over 0.1 eV lower (3% of a mean formation energy) in 6 of them, by at most 0.8 eV. The larger ones among them had had about 50 to 65 starts on PET-MAD, where later ones have 112."], "first_starts_that_became_something_else_on_PET-MAD": {"CH3CH(CH3)NCHCNCH(CH3)CH3* + H*": 1}, "adsorption_energy_eV": {"reaction": "iPr-dad(g) → iPr-dad*", "rev-vdW-DF2": -2.66, "r²SCAN+rVV10": -3.2, "optB88-vdW": -2.65, "RPBE": -0.09, "range": "3.11 eV, 145% of their mean size (0.55 eV without RPBE)", "signs": "agree"}, "formation_energy_eV": {"reaction": "8 CH4(g) + 2 NH3(g) → iPr-dad* + 11 H2(g)", "rev-vdW-DF2": 5.63, "r²SCAN+rVV10": 6.2, "optB88-vdW": 5.53, "RPBE": 9.51, "range": "3.98 eV, 59% of their mean size (0.67 eV without RPBE)", "signs": "agree"}, "desorption": {"about": "Whole, by detailed balance with an ideal gas, assuming that every collision sticks with no barrier, on 15 sites a nm². It may react sooner. The adsorbate's atoms vibrate harmonically on a rigid slab, with imaginary modes and those under 50 cm⁻¹ raised to that, which understates the entropy of what is loosely bound.", "°C": [200, 300, 400], "rev-vdW-DF2_zero_point_change_on_adsorbing_eV": 0.0, "free_energy_of_adsorption_at_10_Pa_eV": {"rev-vdW-DF2": [-1.12, -0.8, -0.48], "r²SCAN+rVV10": [-1.66, -1.34, -1.02], "optB88-vdW": [-1.1, -0.78, -0.46]}, "log10_rate_constant_per_s": {"rev-vdW-DF2": [-8.1, -3.2, 0.2], "r²SCAN+rVV10": [-13.8, -8.0, -3.9], "optB88-vdW": [-7.9, -3.1, 0.3], "range": [5.9, 4.9, 4.2]}, "unbound_at_this_structure_or_too_weakly_bound_for_a_rate_in": ["RPBE"]}, "in_rev-vdW-DF2": {"bonded": "N to 2 Ni (×2); C to 1 Ni (×2)", "bonds_to_the_slab_Å": {"N11–Ni(s)": [1.91, 2.01], "C12–Ni(s)": [2.04], "C14–Ni(s)": [2.04], "N16–Ni(s)": [1.91, 2.01]}, "own_bonds_Å": {"C1–C5": 1.53, "C5–C7": 1.52, "C5–N11": 1.5, "N11–C12": 1.4, "C12–C14": 1.44, "C14–N16": 1.4, "N16–C17": 1.5, "C17–C19": 1.53, "C17–C23": 1.52}, "bader_charge_e": -0.63, "bader_charges_e": {"C1": 0.01, "C5": 0.31, "C7": 0.02, "N11": -0.99, "C12": 0.27, "C14": 0.28, "N16": -1.0, "C17": 0.31, "C19": 0.01, "C23": 0.02}, "work_function_eV": {"clean": 5.34, "with_it": 4.22}, "d_band_centre_of_the_bonded_atoms_when_clean_eV": -1.46, "moment_of_the_cell_μB": {"clean": 64.57, "with_it": 63.37}, "largest_move_of_a_slab_atom_Å": 0.2, "wavenumbers_cm-1": "65 71 77 87 98 117 170 183 185 215 229 249 256 256 279 291 330 380 402 414 475 488 548 607 655 773 806 820 889 890 900 904 918 920 930 933 1057 1099 1100 1107 1137 1148 1155 1239 1268 1272 1323 1331 1339 1342 1357 1358 1363 1378 1420 1423 1426 1432 1439 1442 1446 1454 2787 2795 2924 2925 2937 2939 2973 2986 2993 2996 3004 3008 3010 3012 3013 3013", "poses_and_their_eV_above_it_on_the_structures_mesh": [["N to 2 Ni (×2); C to 1 Ni (×2)", 0.0], ["N to 2 Ni (×2); C to 1 Ni (×2)", 0.08], ["N to 2 Ni (×2); C to 1 Ni (×2)", 0.11]], "structure_Å": "C1 0.00 0.00 3.42; H2 -0.82 0.35 4.07; H3 -0.40 -0.75 2.71; H4 0.74 -0.50 4.06; C5 0.68 1.15 2.68; H6 1.56 0.74 2.15; C7 1.17 2.24 3.63; H8 1.88 1.82 4.35; H9 1.66 3.05 3.07; H10 0.33 2.67 4.19; N11 -0.17 1.76 1.60; C12 -1.49 2.07 1.93; H13 -2.03 1.30 2.49; C14 -2.21 3.32 1.93; H15 -3.15 3.24 2.50; N16 -1.81 4.62 1.60; C17 -1.92 5.67 2.68; H18 -1.85 6.63 2.13; C19 -3.25 5.65 3.42; H20 -4.10 5.66 2.72; H21 -3.35 4.77 4.08; H22 -3.32 6.55 4.05; C23 -0.72 5.56 3.62; H24 -0.74 6.40 4.33; H25 -0.76 4.63 4.19; H26 0.22 5.60 3.05; Ni(s) -0.67 0.52 0.10; Ni(s) 0.58 2.65 0.09; Ni(s) -2.11 2.55 0.04; Ni(s) -3.14 4.80 0.10; Ni(s) -0.67 4.82 0.09"}, "run_times": ["a search for a fragment's poses with the learned potential PET-MAD (126 atoms): 1,159 s on 16 vCPUs (AMD EPYC).", "relaxations with a learned potential, and not DFT (126 atoms): 37 s on one shared H100.", "rev-vdW-DF2 relaxation of a slab, 5 runs (100 to 126 atoms): 510 to 1,100 s each on 16 vCPUs (AMD EPYC, Intel Xeon).", "rev-vdW-DF2 single point on a slab, with a search for lower electronic states, 3 runs (100 to 126 atoms): 254 to 577 s each on 16 vCPUs (AMD EPYC, Intel Xeon).", "r²SCAN+rVV10 single point on a slab, with a search for lower electronic states, 2 runs (100 to 126 atoms): 732 to 932 s each on 16 vCPUs (AMD EPYC, Intel Xeon).", "optB88-vdW single point on a slab, with a search for lower electronic states, 2 runs (100 to 126 atoms): 419 to 526 s each on 16 vCPUs (AMD EPYC, Intel Xeon).", "RPBE single point on a slab, with a search for lower electronic states, 2 runs (100 to 126 atoms): 316 to 389 s each on 16 vCPUs (Intel Xeon).", "rev-vdW-DF2 force constants of an adsorbate by finite differences in the DFT code, 5 runs (126 atoms): 1,513 to 3,153 s each on 16 vCPUs (AMD EPYC, Intel Xeon)."]}